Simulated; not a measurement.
{"formula": "BaLaCuSe3", "space_group": "Cmcm", "property": "Seebeck coefficient against doping and temperature", "of": {"carriers": "electrons"}, "method": {"name": "Boltzmann equation at a constant relaxation time, on r²SCAN's bands with spin–orbit coupling and without rVV10", "program": "The DFT code and BoltzTraP2 26.3.1", "known_error": "In our only tests with gaps over 1 eV in r²SCAN, on three oxides and TiCoSb, whose gaps reach 2.2 eV, it fell short of all 14 measured coefficients, typically by a third. Our checks add no k-points between the lines that a note describes, so a value can occasionally be off by several times what they show, above all where many bands cross near an edge, as in a supercell."}, "notes": ["Each mass is that of one parabolic band with as many electrons and the same conductivity or Seebeck coefficient.", "The values without an axis are for grains of all orientations side by side.", "While one sign of carrier conducts, the coefficient depends on how the relaxation time changes with energy, and not on its length. The second set of values has scattering in proportion to the density of states, which in doped crystals missed measurements by more, nearly always falling short, and sometimes had the wrong sign.", "The highest power factor is sought among the dopings of 10¹⁷ to 10²¹ per cm³ that give the coefficient the carriers' own sign, and leave the Fermi level within 0.5 eV of the gap.", "Doping only moves the Fermi level in the static crystal's bands, which is crude at 10²¹ per cm³. Phonon drag and polarons are left out, and whether the crystal can be so doped or so heated isn't calculated.", "The remaining notes are on the crystal's structure and ground state.", "r²SCAN+rVV10 puts Cu's and Ag's filled d levels too high, so such a compound's gap is typically 0.6 to 1.1 eV too narrow, and can close."], "structure": {"cell": {"a": 4.277, "b": 13.887, "c": 11.127}, "sites": [["Ba", "4c", 0, 0.2545, 0.25], ["La", "4a", 0, 0, 0], ["Cu", "4c", 0, 0.5333, 0.25], ["Se", "4c", 0, 0.9312, 0.25], ["Se", "8f", 0, 0.3606, 0.5731]], "relaxed_in": "r²SCAN+rVV10", "starting_structure": "a calculated one from the Open Quantum Materials Database"}, "values": {"net_doping_per_cm3": [1e+18, 1e+19, 1e+20, 1e+21], "seebeck_coefficient_microvolt_per_K": {"300 K": [-444, -250, -89, -20], "600 K": [-533, -336, -154, -40], "900 K": [-586, -388, -199, -58]}, "seebeck_coefficient_with_scattering_by_density_of_states_microvolt_per_K": {"300 K": [-400, -209, -62, -6], "600 K": [-487, -291, -115, -13], "900 K": [-537, -340, -154, -22]}, "seebeck_coefficient_by_axis_microvolt_per_K": {"a": {"300 K": [-443, -250, -89, -23], "600 K": [-533, -336, -154, -45], "900 K": [-587, -390, -201, -66]}, "b": {"300 K": [-446, -253, -91, -17], "600 K": [-536, -339, -155, -30], "900 K": [-586, -388, -198, -43]}, "c": {"300 K": [-441, -248, -87, -19], "600 K": [-531, -334, -152, -39], "900 K": [-583, -386, -197, -55]}}, "conductivity_over_relaxation_time_1e18_per_ohm_m_s": {"300 K": [0.045, 0.44, 4.4, 37], "600 K": [0.044, 0.44, 4.3, 37], "900 K": [0.043, 0.43, 4.2, 35]}, "conductivity_over_relaxation_time_by_axis_1e18_per_ohm_m_s": {"a": {"300 K": [0.07, 0.7, 6.9, 60], "600 K": [0.069, 0.69, 6.8, 60], "900 K": [0.067, 0.67, 6.6, 59]}, "b": {"300 K": [0.034, 0.34, 3.5, 28], "600 K": [0.034, 0.34, 3.4, 27], "900 K": [0.034, 0.34, 3.3, 26]}, "c": {"300 K": [0.029, 0.29, 2.8, 23], "600 K": [0.028, 0.28, 2.7, 22], "900 K": [0.027, 0.27, 2.7, 22]}}, "undoped_seebeck_coefficient_microvolt_per_K": {"600 K": -536, "900 K": -468}, "undoped_seebeck_coefficient_with_scattering_by_density_of_states_microvolt_per_K": {"600 K": -986, "900 K": -750}, "undoped_seebeck_coefficient_by_axis_microvolt_per_K": {"a": {"600 K": -611, "900 K": -504}, "b": {"600 K": -456, "900 K": -427}, "c": {"600 K": -464, "900 K": -433}}, "undoped_conductivity_over_relaxation_time_1e18_per_ohm_m_s": {"600 K": 6.6e-06, "900 K": 0.0012}, "undoped_conductivity_over_relaxation_time_by_axis_1e18_per_ohm_m_s": {"a": {"600 K": 1e-05, "900 K": 0.0018}, "b": {"600 K": 5.3e-06, "900 K": 0.00094}, "c": {"600 K": 4.4e-06, "900 K": 0.00076}}, "undoped_carriers_of_each_sign_per_cm3": {"600 K": 110000000000000.0, "900 K": 2.1e+16}, "fermi_level_above_the_conduction_band_bottom_eV": {"300 K": [-0.07, 0.0, 0.11, 0.49], "600 K": [-0.19, -0.07, 0.09, 0.48], "900 K": [-0.33, -0.15, 0.06, 0.47]}, "conductivity_mass_in_electron_masses": {"300 K": [0.63, 0.63, 0.64, 0.76], "600 K": [0.64, 0.64, 0.65, 0.77], "900 K": [0.66, 0.66, 0.67, 0.79]}, "seebeck_mass_in_electron_masses": {"300 K": [0.68, 0.68, 0.68, 0.68], "600 K": [0.68, 0.68, 0.68, 0.67], "900 K": [0.68, 0.68, 0.68, 0.66]}, "highest_power_factor_over_relaxation_time_1e10_W_per_m_K2_s": {"300 K": 3.7, "600 K": 10, "900 K": 18}, "doping_at_that_power_factor_per_cm3": {"300 K": 5e+19, "600 K": 1e+20, "900 K": 2e+20}, "seebeck_coefficient_at_that_power_factor_microvolt_per_K": {"300 K": -132, "600 K": -133, "900 K": -141}, "gap_of_these_bands_eV": 1.39}, "ground_state": {"method": "r²SCAN+rVV10", "program": "dft", "energy_above_hull_meV_per_atom": 0, "magnetic_order": "none"}, "notes_on_the_results": {"notes": ["The bands have a gap of 1.39 eV, against a gap of 1.44 eV without spin–orbit coupling. r²SCAN puts empty f bands too low and filled ones too high, so these results would be unreliable if the narrow f bands of La lay near a band edge, which this calculation doesn't tell.", "Within 0.3 eV of their bottom, the conduction bands have minima at the zone-boundary point k = (0, 1, 0) (one valley). Here k is in the reciprocal axes of the conventional cell. Valleys with a barrier of under 15 meV between them count as one. Where two bands cross, the interpolation can make the crossing look like a valley.", "The sums count the calculated bands' states within 1.2 eV of the band edges, with BoltzTraP2's limit on the Fermi function's argument (fd._FD_XMAX) set to 60. For the second set, our script finds the mean squared velocity at each energy in bins of 0.005 meV, on up to eight randomly shifted k-meshes.", "BoltzTraP2 interpolated the bands from 522 k-points that symmetry leaves distinct, and misses further points near the edges by about 1 meV. The crystal's lattice planes lie up to 11.1 Å apart, so each k-point near a band edge was put on a line of 16 across the zone, at right angles to those planes. As a check, the sums were repeated with lines of half as many, and with a Fourier series that is smoother from one line to the next, each time with other random shifts. That changes the given tables of Seebeck coefficients and conductivities by 4% or less, with a coefficient's size taken as at least 86 μV/K and at most 500.", "The undoped values hang on the gap, and the coefficient above all on the assumption that electrons and holes have the same relaxation time. At 600 and 900 K they hold only for a perfect crystal, since a real one's defects can outnumber so few carriers. At 300 K so few carriers cross the gap that they aren't given."]}, "run_times": {"this_property": ["r²SCAN single point, 2 runs (12 atoms): 12 s (40 k-points) and 23 s (108 k-points) on 4 vCPUs (AMD EPYC).", "r²SCAN single point with band energies (12 atoms, 40 k-points, bands at 53 k-points): 11 s on 16 vCPUs (AMD EPYC).", "r²SCAN single point with band energies (12 atoms, 40 k-points, bands at 8 k-points): 17 s on 4 vCPUs (AMD EPYC).", "r²SCAN+SOC single point with band energies, 3 runs (12 atoms, 40 k-points): from 29 s (bands at 42 k-points) to 83 s (bands at 95 k-points) on 16 vCPUs (Intel Xeon), summing to 2.4 min.", "r²SCAN+SOC single point with band energies, 2 runs (12 atoms, 40 k-points): 4.6 min (bands at 200 k-points) and 4.8 min (bands at 201 k-points) on 16 vCPUs (Intel Xeon).", "BoltzTraP2, band interpolation and Boltzmann transport, 3 runs (12 atoms, 14 bands): from 9 s (278 irreducible k-points) to 13 s (522 irreducible k-points) on 4 vCPUs (AMD EPYC), summing to 31 s.", "BoltzTraP2, band interpolation and search for valleys (12 atoms, 14 bands, 127 irreducible k-points): 3 s on 4 vCPUs (AMD EPYC).", "Together these used 3.3 vCPU-hours."]}}